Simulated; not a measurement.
{"material": "amorphous Ga₂₉Ge₁₂Te₅₉", "family": "selector and phase-change alloys", "design": {"base": "Te", "second": "Ga", "second_percent": 29, "third": "Ge", "third_percent": 12, "fourth": null, "fourth_percent": 0}, "nominal_atomic_percent": {"Ga": 29.0, "Ge": 12.0, "Te": 59.0}, "method": "One cell of this glass, which learned potentials quenched from the melt and DFT then relaxed. One cell's values scatter about the glass's. The melts were cooled under a load, which was chosen to bring six trial glasses near their measured densities. So fast a quench leaves more disorder than a real glass has, and the composition may really crystallise or unmix. VASP then calculated the cells in r²SCAN+rVV10 at one k-point, without spin. A cell counts as relaxed if no force is over 0.15 eV/Å. A learned potential proposes how the ions follow a strain or a field, and directions in which it slides are pinned. That can leave one cell's modulus a fifth too high. The moduli are Voigt's averages, an upper bound. Neighbours are counted within 0.4 Å of the sum of their covalent radii but not across four-membered rings, and their means are over the atoms. The mean bond length averages each kind of bond's median. The formation energy is from the elements' crystals and molecules, whose runs had their own cutoff and k-meshes, with no correction. The electrons' responses are plain r²SCAN's. The spectrum is of independent electrons on a finer mesh, with the empty bands raised by HSE06's shift. Tauc's line is fitted where α is 100,000 to 400,000 per cm. The index is at 1550 nm, from that spectrum alone. The index leaves out the defects' absorption, below the Tauc gap or under 0.25 eV in r²SCAN. A nearly gapless cell's index can be a fifth from the others'.", "check_against_measurements": {"summary": "Against measurements on chalcogenide films and glasses, this method's mean error, and its root-mean-square error in a change, were: density 3% low and 4% (32 cases, and 1 with no value); Young's modulus 14% low and 20% (32 cases); index 7% high and 11% (18 cases); dielectric constant κ 4% high and 24% (8 cases, and 2 with no value); Tauc gap 22% low and 29% (27 cases). Over amorphous materials of all sorts, they were 1% high and 2% for 50 bond lengths, and 1% high and 13% for 53 coordination numbers. Between like materials the Tauc gap did no better than predicting no change. There were too few cases to judge dielectric constant κ. No formation energy or thermal conductivity was compared.", "properties": {"density": {"bar": "met", "least_change_taken_as_resolved": "10%"}, "Young's modulus": {"bar": "missed, with an error in a change of 20%, against a bar of 13% and 44% for predicting no change", "least_change_taken_as_resolved": "22%"}, "refractive index": {"bar": "missed, with an error in a change of 11%, against a bar of 3.5% and 22% for predicting no change", "least_change_taken_as_resolved": "13%"}, "mean bond length": {"bar": "missed, with an error in a change of 2.7% among films, against a bar of 2% and 22% for predicting no change", "least_change_taken_as_resolved": "4%"}, "mean coordination number": {"bar": "missed, with an error in a change of 13% (15% among films), against a bar of 10% and 69% for predicting no change", "least_change_taken_as_resolved": "17%"}}, "failed": {"Tauc gap, between like materials": "an error in a change of 29%, against a bar of 9% and 24% for predicting no change"}}, "atoms_in_the_cell": {"Ga": 30, "Ge": 12, "Te": 60}, "density_g_per_cm3": 5.279, "youngs_modulus_gpa": 26.585, "mean_coordination": 3.078, "mean_bond_length_angstrom": 2.659, "formation_energy_ev_per_atom": -0.203, "static_dielectric_constant": 15.769, "refractive_index": 3.405, "tauc_gap_ev": 0.868, "bulk_modulus_gpa": 19.154, "shear_modulus_gpa": 10.477, "electronic_dielectric_constant": 10.331, "hse06_gap_between_levels_at_gamma_ev": 1.086, "failures": [], "structure_from_the_learned_potential": {"cubic_cell_side_angstrom": 14.931, "positions_angstrom": {"Ga": [[0.112, 1.517, 5.081], [9.715, 8.316, 14.2], [9.561, 2.478, 12.105], [8.183, 7.679, 2.957], [2.858, 2.816, 12.575], [6.344, 14.487, 8.005], [5.796, 0.13, 1.366], [3.402, 13.942, 13.968], [14.583, 5.542, 7.044], [3.304, 5.988, 11.833], [14.868, 4.926, 11.158], [2.291, 10.523, 0.336], [6.339, 6.619, 5.511], [13.52, 4.439, 3.189], [9.365, 0.733, 0.649], [12.354, 13.777, 3.051], [14.69, 9.329, 7.805], [8.32, 2.466, 6.124], [5.633, 12.012, 2.077], [2.428, 8.351, 5.784], [5.262, 10.224, 7.91], [0.907, 5.339, 14.745], [14.485, 12.985, 9.645], [8.47, 11.875, 9.632], [7.22, 5.915, 11.694], [10.226, 5.509, 5.419], [12.105, 10.739, 9.05], [2.661, 11.973, 7.891], [2.347, 4.184, 4.718], [13.659, 11.074, 1.576]], "Ge": [[6.325, 8.999, 14.605], [11.038, 13.777, 10.389], [1.863, 13.922, 2.726], [6.729, 0.87, 12.772], [11.272, 5.777, 11.749], [10.131, 11.067, 1.981], [12.048, 3.364, 7.989], [13.817, 3.129, 12.445], [12.405, 3.701, 14.4], [13.785, 1.386, 10.659], [5.884, 3.006, 6.339], [11.796, 2.698, 3.403]], "Te": [[1.729, 14.452, 5.26], [5.235, 7.274, 10.729], [11.754, 11.577, 14.823], [7.217, 3.167, 11.153], [12.407, 13.184, 8.0], [14.514, 13.673, 1.384], [3.346, 10.149, 9.607], [1.117, 10.692, 5.974], [4.715, 1.552, 8.133], [4.516, 2.939, 4.097], [9.722, 14.14, 2.73], [12.186, 8.919, 7.248], [1.627, 14.197, 8.737], [8.675, 0.007, 6.826], [13.378, 5.764, 0.866], [13.367, 13.956, 11.878], [8.83, 7.756, 5.55], [11.993, 8.016, 13.007], [3.866, 0.554, 11.902], [7.145, 2.199, 0.553], [6.473, 5.702, 3.063], [0.69, 2.928, 2.939], [4.018, 9.465, 13.583], [7.528, 6.616, 14.328], [1.457, 7.245, 7.999], [6.095, 9.391, 2.265], [3.07, 5.701, 1.198], [8.854, 11.478, 7.085], [0.922, 6.958, 12.613], [8.282, 10.458, 13.759], [2.315, 4.01, 10.287], [9.973, 4.401, 13.886], [6.428, 13.954, 3.581], [0.781, 2.682, 14.171], [12.867, 6.208, 5.022], [12.272, 11.234, 3.853], [1.032, 3.271, 6.882], [0.325, 9.09, 1.289], [3.188, 0.694, 1.148], [7.63, 9.487, 8.667], [13.101, 5.598, 9.247], [10.447, 8.122, 1.816], [5.851, 13.022, 14.518], [9.546, 4.34, 7.678], [9.247, 6.842, 10.435], [6.69, 13.524, 10.439], [4.985, 12.534, 6.668], [11.214, 1.929, 10.061], [1.505, 12.305, 13.52], [1.667, 6.613, 3.928], [9.62, 0.01, 13.074], [14.53, 10.4, 10.233], [11.941, 1.583, 0.992], [3.08, 11.577, 2.685], [9.329, 3.585, 3.707], [12.498, 0.79, 5.099], [4.963, 8.923, 5.577], [5.511, 5.275, 7.512], [4.42, 4.567, 13.827], [10.483, 11.069, 11.069]]}}, "structure_relaxed_by_dft": {"cubic_cell_side_angstrom": 14.948, "positions_angstrom": {"Ga": [[0.112, 1.514, 5.091], [9.748, 8.35, 14.276], [9.528, 2.476, 12.045], [8.2, 7.712, 2.965], [2.876, 2.821, 12.581], [6.368, 14.475, 7.998], [5.835, 0.171, 1.36], [3.411, 13.997, 14.025], [14.603, 5.525, 7.024], [3.358, 6.042, 11.858], [14.938, 4.923, 11.072], [2.26, 10.566, 0.39], [6.341, 6.633, 5.523], [13.528, 4.437, 3.17], [9.391, 0.701, 0.592], [12.392, 13.812, 3.127], [14.705, 9.282, 7.867], [8.316, 2.438, 6.121], [5.623, 12.048, 2.092], [2.412, 8.341, 5.796], [5.245, 10.197, 7.967], [0.917, 5.315, 14.759], [14.494, 12.952, 9.689], [8.452, 11.885, 9.645], [7.278, 5.958, 11.706], [10.223, 5.513, 5.394], [12.102, 10.729, 9.083], [2.653, 11.966, 7.896], [2.353, 4.193, 4.75], [13.619, 11.053, 1.636]], "Ge": [[6.349, 9.037, 14.633], [11.055, 13.769, 10.379], [1.873, 13.993, 2.715], [6.719, 0.88, 12.728], [11.383, 5.823, 11.783], [10.088, 11.123, 2.066], [12.1, 3.313, 7.942], [13.838, 3.146, 12.353], [12.456, 3.685, 14.362], [13.732, 1.382, 10.586], [5.887, 2.998, 6.336], [11.782, 2.72, 3.353]], "Te": [[1.78, 14.495, 5.253], [5.287, 7.375, 10.79], [11.722, 11.623, 14.904], [7.161, 3.195, 11.138], [12.446, 13.157, 7.997], [14.503, 13.66, 1.407], [3.315, 10.181, 9.667], [1.071, 10.662, 5.995], [4.713, 1.51, 8.091], [4.54, 2.954, 4.086], [9.751, 14.17, 2.713], [12.195, 8.878, 7.311], [1.621, 14.172, 8.805], [8.733, 0.003, 6.888], [13.406, 5.74, 0.845], [13.37, 13.992, 11.889], [8.822, 7.768, 5.566], [12.018, 8.059, 13.067], [3.878, 0.556, 11.914], [7.225, 2.216, 0.528], [6.509, 5.712, 3.066], [0.695, 2.928, 2.961], [4.031, 9.603, 13.64], [7.555, 6.645, 14.346], [1.473, 7.205, 8.012], [6.084, 9.404, 2.277], [3.079, 5.676, 1.216], [8.836, 11.486, 7.097], [0.939, 6.947, 12.608], [8.344, 10.53, 13.883], [2.428, 4.049, 10.287], [10.035, 4.4, 13.793], [6.39, 14.014, 3.608], [0.765, 2.648, 14.124], [12.87, 6.213, 5.017], [12.272, 11.276, 3.94], [1.012, 3.241, 6.914], [0.304, 9.087, 1.286], [3.228, 0.784, 1.14], [7.629, 9.472, 8.711], [13.106, 5.591, 9.199], [10.491, 8.154, 1.874], [5.862, 13.052, 14.548], [9.572, 4.301, 7.636], [9.331, 6.777, 10.398], [6.679, 13.557, 10.458], [5.001, 12.501, 6.692], [11.136, 1.894, 9.99], [1.488, 12.36, 13.591], [1.651, 6.614, 3.936], [9.624, 14.946, 13.025], [14.517, 10.36, 10.292], [11.945, 1.576, 0.95], [3.069, 11.62, 2.726], [9.327, 3.611, 3.651], [12.493, 0.845, 5.1], [4.93, 8.913, 5.602], [5.511, 5.265, 7.524], [4.42, 4.587, 13.862], [10.475, 11.08, 11.093]]}}, "run_times": ["melt and quench on a learned NEP in LAMMPS, and an anneal on PET-MAD-S 1.6, 6 runs (98 to 102 atoms): 916 to 1,143 s each on 4 vCPUs (AMD EPYC).", "r²SCAN+rVV10 relaxation in VASP, 6 runs (98 to 102 atoms): 462 to 1,713 s each on 16 vCPUs (AMD EPYC, Intel Xeon).", "r²SCAN response to a field in VASP, 4 runs (98 to 102 atoms): 1,345 to 3,645 s each on 16 vCPUs (AMD EPYC, Intel Xeon).", "r²SCAN+rVV10 force constants in VASP, 4 runs (98 to 102 atoms): 588 to 974 s each on 16 vCPUs (AMD EPYC, Intel Xeon).", "r²SCAN+rVV10 elastic constants in VASP, 6 runs (98 to 102 atoms): 957 to 1,953 s each on 16 vCPUs (AMD EPYC, Intel Xeon).", "HSE06 levels in VASP, 4 runs (98 to 102 atoms): 214 to 521 s each on 16 vCPUs (AMD EPYC).", "r²SCAN optical spectrum in VASP, 4 runs (98 to 102 atoms): 650 to 1,079 s each on 16 vCPUs (AMD EPYC)."]}